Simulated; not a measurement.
{"formula": "MgCu2As2", "space_group": "I4/mmm", "property": "electric field gradients and quadrupole couplings", "method": {"name": "r²SCAN", "program": "dft", "known_error": "In our tests on 74 crystals, 83 quadrupole couplings of various elements lay typically 10% from the measured ones, and within 25% four times in five, though small ones can be far off."}, "notes": ["The gradients are for atoms at rest. Vzz is the tensor's principal value of largest size. A coupling is the size of eQVzz/h, for the isotope's tabulated quadrupole moment Q (Stone, IAEA, INDC(NDS)-0833, 2021)."], "caution": "Some of these results are doubtful; see the notes after them.", "values": {"sites": {"Mg": {"Vzz_1e21_V_per_m2": 0.59, "asymmetry": 0.0, "isotope": "25Mg", "quadrupole_coupling_size_MHz": 2.86, "highest_NQR_line_MHz": 0.858}, "Cu": {"Vzz_1e21_V_per_m2": 0.98, "asymmetry": 0.0, "Vzz_axis": "along c", "isotope": "63Cu", "quadrupole_coupling_size_MHz": 5.19, "highest_NQR_line_MHz": 2.59}, "As": {"Vzz_1e21_V_per_m2": 11.6, "asymmetry": 0.0, "isotope": "75As", "quadrupole_coupling_size_MHz": 86.9, "highest_NQR_line_MHz": 43.4}}}, "structure": {"cell": {"a": 3.791, "c": 11.723}, "sites": [["Mg", "2a", 0, 0, 0], ["Cu", "4d", 0, 0.5, 0.25], ["As", "4e", 0, 0, 0.3833]], "relaxed_in": "r²SCAN", "starting_structure": "a guess, made by putting other elements into another crystal's structure, and relaxing or resizing it with learned potentials"}, "ground_state": {"method": "r²SCAN", "program": "dft", "energy_above_hull_meV_per_atom": 198, "magnetic_order": "none"}, "notes_on_the_results": {"notes": ["By Löwdin's projections, Cu's d orbitals hold 9.74 electrons, and dxy + dx²−y² − (dxz + dyz)/2 − dz² is +0.01, with z along the axis of Vzz. These counts move charge from anions to cations, so they compare only between sites with like neighbours, and to about 0.03 electron. A positive imbalance makes Vzz more positive, but uneven p orbitals, which aren't counted, often outweigh it.", "At Mg and As, a coarser mesh of k-points may change the gradient by up to a quarter, or by 0.04 × 10²¹ V/m² where it is small."]}, "run_times": {"this_property": ["r²SCAN single point with electric field gradients, 2 runs (5 atoms): 40 s (2,304 k-points) and 69 s (4,500 k-points) on 4 vCPUs (Intel Xeon).", "r²SCAN single point (5 atoms, 972 k-points): 15 s on 4 vCPUs (Intel Xeon).", "Together these used 8.3 vCPU-minutes."]}}